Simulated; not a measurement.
{"formula": "BaAg3F12", "space_group": "R-3c", "property": "band gap", "method": {"name": "HSE06, without phonons or spin–orbit coupling", "program": "dft", "known_error": "In our tests HSE06 and r²SCAN disagreed on which magnets are half-metals, as on Co₂MnSi and Co₂FeSi, and we have no test of one spin's gap against measurement."}, "notes": ["HSE06 exaggerates a metal's splitting of the spins, and can make a half-metal of one that really has no such gap, or no moments.", "The calculation keeps the crystal's symmetry, so it could miss a gap that needs orbitals or charges to order, or atoms to pair.", "The remaining notes are on the crystal's structure and ground state.", "Without a U, r²SCAN can turn an insulating oxide or halide with moments into a metal.", "r²SCAN can give a metal moments that are too large, or that the real one lacks, and can choose the wrong order."], "structure": {"cell": {"a": 10.433, "c": 14.752}, "sites": [["Ag", "18e", 0.364, 0, 0.25], ["Ba", "6a", 0, 0, 0.25], ["F", "36f", 0.0284, 0.5097, 0.9167], ["F", "36f", 0.0836, 0.1834, 0.5892]], "relaxed_in": "r²SCAN", "starting_structure": "a calculated one from the Alexandria database"}, "values": {"band_gap_eV": 0.0, "gap_of_one_spin_eV": 3.98}, "ground_state": {"method": "r²SCAN", "program": "dft", "energy_above_hull_meV_per_atom": 54, "band_gap_eV": 0.0, "magnetic_order": "ferromagnetic", "kind_of_order_is_decided_in_this_method": false}, "notes_on_the_results": {"notes": ["The bands touch, cross or nearly do, so any gap is under 0.05 eV.", "The band edges aren't followed once the gap has closed, so how far the bands overlap or have crossed is unknown.", "It is a half-metal in HSE06: the majority spin has a gap of 3.98 eV, with the Fermi level about 0.7 eV above the gap's lower edge.", "In r²SCAN it is a half-metal too.", "The remaining notes are on the crystal's structure and ground state.", "The ground state's Fermi level lies less than 0.1 eV below a gap of about 2.0 eV, with 2 holes between them for every 32 atoms."]}, "run_times": {"this_property": ["HSE06 single point with band energies, 4 runs (32 atoms, 32 k-points, spin-polarised): from 84 s (bands at 4 k-points) to 2.5 min (bands at 19 k-points) on 32 vCPUs (AMD EPYC), summing to 8.2 min.", "PBEsol+U single point (32 atoms, 9 k-points, spin-polarised): 15 s on 4 vCPUs (AMD EPYC).", "HSE06 single point (32 atoms, 32 k-points, spin-polarised): 70 s on 16 vCPUs (AMD EPYC).", "Together these used 4.7 vCPU-hours."]}}